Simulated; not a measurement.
{"formula": "MgCuGa", "space_group": "Pnma", "property": "optical response and colour of a metal", "method": {"name": "r²SCAN", "program": "dft", "known_error": "In our tests on 21 metals, its reflectance near 633 nm missed the measured one by 4 percentage points in the median, but by 19 to 28 in copper, TiN and AuAl₂, and in an earlier test by 38 in VN."}, "notes": ["The spectrum is that of independent particles, without local fields or spin–orbit coupling. The free electrons' damping isn't calculated, but taken as 0.1 eV. The transitions between bands are smeared by 0.1 eV, and their lifetimes, which would smooth peaks and dips, are left out.", "A reflectance is a flat surface's at normal incidence, and the colour is that of its mirror reflection in daylight. They and ε are means over polarisations. The film is free-standing and has that mean ε, and the sunlight is AM1.5G. The sphere is far smaller than the wavelength, and a value for a range is a mean over photon energy. The dip is the lowest clear local minimum from 390 to 750 nm, and its place is only rough.", "r²SCAN puts the filled d bands of Cu too high, so any transitions from them begin too low, in a true metal by some tenths of an eV.", "The lowest plasmon is taken as the first energy at which ε₁ rises through zero with an ε₂ under 2, or under 5 if that zero is sharp. The strongest peak of energy loss can lie far higher. Over 8 eV ε₁ often grazes zero, so the plasmon can be many eV wide, and another zero could have counted. Its energy hasn't been tested against measurement."], "structure": {"cell": {"a": 6.291, "b": 3.969, "c": 7.601}, "sites": [["Mg", "4c", 0.0262, 0.25, 0.1743], ["Cu", "4c", 0.2759, 0.25, 0.8563], ["Ga", "4c", 0.1561, 0.25, 0.5485]], "relaxed_in": "r²SCAN", "starting_structure": "a calculated one from the Alexandria database"}, "values": {"unscreened_plasma_energy_of_free_electrons_eV": 5.84, "least_unscreened_plasma_energy_over_polarisations_eV": 5.21, "polarisation_of_plasmon_and_onset": "along b", "lowest_plasmon_eV": 13.79, "interband_onset_eV": null, "reflectance_percent": {"450 nm": 67, "550 nm": 65, "633 nm": 68, "650 nm": 69}, "permittivity_at_633_nm": {"ε1": -13, "ε2": 25}, "dip_in_reflectance": {"wavelength_nm": 550, "reflectance_percent": 65}, "interband_ε2": {"0.5 eV": 74, "0.75 eV": 71, "1 eV": 58, "1.25 eV": 40, "1.5 eV": 32, "2 eV": 24, "3 eV": 15, "5 eV": 3.7}, "plasmonic_quality_−ε1/ε2_at_633_nm": 0.5, "colour_CIELAB": {"L*": 85, "a*": 2, "b*": 0, "C*": 2}, "sunlight_absorbed_by_an_opaque_piece_percent": 28, "daylight_through_a_10_nm_film_percent": 17, "width_of_hyperbolic_range_eV": 0.0, "absorption_of_a_small_sphere_in_water_um2_per_um3": {"400 to 700 nm": 12, "700 to 1350 nm": 3.1}, "mean_interband_ε2_from_800_to_2500_nm": 54}, "ground_state": {"method": "r²SCAN", "program": "dft", "energy_above_hull_meV_per_atom": 38, "magnetic_order": "none"}, "notes_on_the_results": {"notes": ["The free electrons' plasma energy is 5.84 eV (5.2 along a, 6.4 along b and 5.9 along c). The plasmon is given for light polarised along b, where the crystal conducts best. With the transitions between bands, the lowest plasmon lies at 13.79 eV, where that polarisation's ε₁ rises through zero and ε₂, with the free electrons' part, is 0.51.", "For light polarised along b, the ε₂ of the transitions between bands is already over 1 at 0.3 eV, the lowest energy that is looked at, so no onset is given. A clear window, in which it stays under 1 just above the plasmon, is looked for only where the plasmon lies under 5 eV.", "At 633 nm, depending on the polarisation, it reflects 71% along a, 68% along b and 65% along c, a contrast of 7 points by the unrounded values.", "The absorption of a small sphere of it in water has no strong, clear peak between 0.5 and 5 eV, but rises to 116 μm² per μm³ by 5 eV. The sphere's plasmon needs ε₁ near −3.5 and a small ε₂.", "The remaining notes are on the crystal's structure and ground state.", "The crystal lies 38 meV per atom above another structure of this formula, one from our own calculations in space group Cmcm."]}, "run_times": {"this_property": ["r²SCAN single point with independent-particle optics (12 atoms, 320 k-points, 160-point k-mesh for the optics, 144 bands, k·p interpolation between the k-points): 2.0 min on 4 vCPUs (Intel Xeon)."]}}